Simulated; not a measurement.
{"formula": "Sr8PdPtAu2", "space_group": "P2/m", "property": "Bader charges", "method": {"name": "r²SCAN, with Bader's analysis of the density", "program": "our DFT code", "known_error": "In our tests on over 100 crystals, our DFT code's and VASP's mean charges of an element differed by 0.01 e in the median, and by about 0.3 e at most, in perchlorates, where our DFT code's match a calculation with all the electrons."}, "notes": ["A Bader charge is not an oxidation state: in a salt it's usually smaller, and in an alloy it also counts how the atoms share the space.", "Our own script averages the atoms' charges, and gives any maximum of the density on a bond between two like atoms of a non-metal or metalloid to those atoms.", "Electrons between the atoms, as in an electride, count as an atom's unless the density has a maximum there.", "The values leave out spin–orbit coupling."], "structure": {"cell": {"a": 7.204, "b": 9.005, "c": 7.395, "beta": 90.03}, "sites": [["Sr", "2m", 0.2644, 0, 0.6804], ["Sr", "2n", 0.2621, 0.5, 0.6835], ["Sr", "4o", 0.223, 0.2525, 0.171], ["Pd", "1a", 0, 0, 0], ["Pt", "1b", 0, 0.5, 0], ["Au", "2l", 0.5, 0.2511, 0.5]], "relaxed_in": "r²SCAN", "starting_structure": "a calculated one from the Alexandria database"}, "values": {"mean_charges_e": {"Sr": 1.15, "Pd": -2.3, "Pt": -2.43, "Au": -2.22}, "mean_basin_volumes_Å3": {"Sr": 29.9, "Pd": 58.1, "Pt": 58.0, "Au": 62.4}}, "ground_state": {"method": "r²SCAN", "program": "our DFT code", "energy_above_hull_meV_per_atom": 9, "magnetic_order": "none"}, "run_times": {"this_property": ["Our DFT code, r²SCAN single point with Bader charges (12 atoms, 200 k-points): 23 s on 16 vCPUs (AMD EPYC)."]}}